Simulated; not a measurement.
{"formula": "Ca2Pb", "space_group": "Pnma", "property": "band gap", "method": {"name": "HSE06, without phonons or spin–orbit coupling, but for the values that name the coupling", "program": "dft"}, "notes": ["The change that spin–orbit coupling makes to the gap is from HSE06 made self-consistent with it.", "The gap with the coupling is the one to compare with measurement.", "In our tests on 16 gaps under 4 eV, HSE06 with the coupling was 0.2 eV narrower than measured on average, and it can be 1 eV narrower in an ionic crystal.", "The remaining notes are on the crystal's structure and ground state.", "The ground state's two gaps alone don't show whether spin–orbit coupling has inverted the bands."], "caution": "Some of these results are doubtful; see the notes after them.", "values": {"band_gap_eV": 0.36, "gap_type": "direct", "valence_top_at": "Γ", "conduction_bottom_at": "Γ", "least_direct_gap_eV": 0.36, "band_gap_with_spin_orbit_eV": 0.21, "least_direct_gap_with_spin_orbit_eV": 0.21}, "measured": ["Measured: band gap 0.46 eV (temperature dependence of resistivity).", "Measured: band gap 0.45 eV (approximate).", "Measured: band gap 0.46 eV (PbCl2 type)."], "structure": {"cell": {"a": 7.991, "b": 5.111, "c": 9.581}, "sites": [["Ca", "4c", 0.021, 0.25, 0.184], ["Ca", "4c", 0.1575, 0.25, 0.5717], ["Pb", "4c", 0.2507, 0.25, 0.8928]], "relaxed_in": "r²SCAN", "starting_structure": "a calculated one from the Materials Project"}, "ground_state": {"method": "r²SCAN", "program": "dft", "energy_above_hull_meV_per_atom": 0, "band_gap_eV": 0.31, "band_gap_with_spin_orbit_eV": 0.19, "magnetic_order": "none"}, "notes_on_the_results": {"notes": ["In so narrow a gap the coupling may have inverted the bands, which this calculation doesn't check."], "on_the_method": {"known_error": "In our tests on 27 semiconductors to which it gave under 1 eV, HSE06 missed the measured gap by 0.2 eV on average."}}, "run_times": {"this_property": ["HSE06 single point with band energies, 3 runs (12 atoms): from 23 s (18 k-points, bands at 4 k-points) to 38 s (54 k-points, bands at 5 k-points) on 16 vCPUs (AMD EPYC), summing to 86 s.", "HSE06+SOC single point (12 atoms, 24 k-points): 2.1 min on 16 vCPUs (AMD EPYC).", "HSE06+SOC single point with band energies, 2 runs (12 atoms, 24 k-points, bands at 5 k-points): 2.6 to 2.7 min each on 32 vCPUs (AMD EPYC).", "Together these used 3.8 vCPU-hours."]}}